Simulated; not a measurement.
{"formula": "GaNbO4", "space_group": "I4_1md", "property": "orbital make-up of the electronic states", "method": {"name": "r²SCAN, with Löwdin's projections of the states", "program": "our DFT code", "known_error": "In our tests on 61 crystals, our DFT code and VASP agreed within 0.05 eV on a centre and 1 point on a share nine times in ten, but another choice of orbitals often changes a share by 10 to 60% of itself, and typically moves a centre by 0.1 eV, or by 0.3 for an early metal's d and 0.7 for a metal's p."}, "notes": ["Our DFT code projects the states on free atoms' orbitals, made orthogonal by Löwdin's method, and our own script averages over energy, so counts and shares are approximate.", "A shell's centre is the mean energy of the middle 80% of its filled states, over all its element's atoms, and its marks are the means around their 10% and 90% points. Its count includes its share of the bonds, so a formally empty shell has one too.", "What a shell has below the lowest energy that is counted, as in the 2s bands of N, O and F, is left out, so its count can be short.", "Energies are from the valence-band top, and states are counted down to −12 eV, or −17 for Ga 4s. A shell may have gaps between its marks, so its centre is a mean and needn't be a level. Weight in a distant band can pull a mark far out, and the centre too.", "The shares of the highest filled and the lowest empty state are means over any states that are degenerate with them. Those within 0.3 eV can differ, since a flatter band nearby can outweigh that state.", "The rest of the states lies in shells that aren't named, such as most elements' outer s, or in no orbital, as between the atoms. Most metals' empty p shells aren't projected on, so their neighbours' counts and shares take in part of that weight.", "The remaining notes are on the crystal's structure and ground state.", "The gap in r²SCAN is typically 20 to 30% too narrow, by our tests."], "structure": {"cell": {"a": 6.566, "c": 6.049}, "sites": [["Ga", "4a", 0, 0, 0], ["Nb", "4a", 0, 0, 0.4901], ["O", "8b", 0, 0.1956, 0.7546], ["O", "8b", 0, 0.2006, 0.2592]], "relaxed_in": "r²SCAN", "starting_structure": "a calculated one from the Alexandria database"}, "values": {"filled_shells": {"Ga 4s": {"electrons_per_atom": 0.5, "centre_eV": -6.22, "lower_mark_eV": -7.2, "upper_mark_eV": -3.7}, "Ga 4p": {"electrons_per_atom": 0.7, "centre_eV": -4.17, "lower_mark_eV": -5.7, "upper_mark_eV": -2.2}, "Nb 4d": {"electrons_per_atom": 2.4, "centre_eV": -4.04, "lower_mark_eV": -6.1, "upper_mark_eV": -1.9}, "O 2p": {"electrons_per_atom": 4.9, "centre_eV": -2.66, "lower_mark_eV": -5.4, "upper_mark_eV": -0.9}}, "shares_within_0.3_eV_of_the_valence_band_top_percent": {"O 2p": 99, "Nb 4d": 1, "the rest": 1}, "shares_within_0.3_eV_of_the_conduction_band_bottom_percent": {"Nb 4d": 74, "Ga 4s": 16, "O 2p": 8, "Ga 4p": 1, "the rest": 2}, "shares_of_the_highest_filled_state_percent": {"O 2p": 99, "Nb 4d": 1}, "shares_of_the_lowest_empty_state_percent": {"Nb 4d": 77, "Ga 4s": 17, "O 2p": 5, "the rest": 1}}, "ground_state": {"method": "r²SCAN", "program": "our DFT code", "energy_above_hull_meV_per_atom": 52, "magnetic_order": "none"}, "notes_on_the_results": {"notes": ["The remaining notes are on the crystal's structure and ground state.", "The crystal lies 52 meV per atom above another structure of this formula, one from the Materials Project in space group C2/m."]}, "run_times": {"this_property": ["Our DFT code, r²SCAN single point with density of states (12 atoms, 6×6×6 k-mesh, 13×13×13 k-mesh for the density of states): 21 s on 16 vCPUs (AMD EPYC)."]}}